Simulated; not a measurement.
{"series": "Core levels after adsorption of single atoms on bare RuAl(110)", "what_changes": "the element", "about": "These values are gathered from the members' own records, and the series may have further members that aren't given here. A pair of members is compared in the methods that have both. The methods disagree on it if two put it in opposite orders, each by more than any stated margin, and it's otherwise too close to tell if one is within that margin. Signs are counted likewise. A percentage is null where the mean size is within the margin. Agreement between methods doesn't show that they're right.", "quantities": [{"quantity": "shift from the substrate's own line, of a surface atom that the species has changed, in eV", "methods_and_checks": ["Plane-wave PAW DFT in VASP 6.6.1, as the difference of total energies with and without a core hole, corrected on a surface for the hole's periodic images. Each functional takes the same structure, which r²SCAN+rVV10 in our DFT code relaxed, mostly from a learned potential's proposal. Each element's binding energies are tied to one measured line, so the functionals' agreement on their size shows little, and it's their changes between members that test them. The runs have a frozen core, and on our test molecules r²SCAN's 2p shifts of Al, Si, P and S were on average 6 to 7% larger than all-electron PySCF's, by up to 0.6 eV, and some metals' were off by as large a share or more. A small shift whose initial- and final-state parts nearly cancel can be off by a larger one. A member with unlike atoms of an element gives the sort that its note names. Unless the quantity names an element, that atom can be of another element from one member to the next, as the one that binds comes first. Outside metals each face has its own zero, its vacuum level, so a change of binding energy between faces includes that of their potentials, and spectra wouldn't show it as it stands. Members can differ in their site and coverage, and their own records have the known errors."], "members": [{"member": "H", "note": "3d5/2 of surface Ru bonded to H, 6 Al and 4 Ru; its sort is unchecked against measurements", "r²SCAN": -0.04, "RPBE": -0.05, "PBEsol": -0.05}, {"member": "N", "note": "3d5/2 of surface Ru bonded to 6 Al and 4 Ru, and to N of the species; its sort is unchecked against measurements", "r²SCAN": 0.73, "RPBE": 0.68, "PBEsol": 0.67}, {"member": "O", "note": "3d5/2 of surface Ru bonded to 6 Al and 4 Ru, and to O of the species; its sort is unchecked against measurements", "r²SCAN": 0.38, "RPBE": 0.34, "PBEsol": 0.35}, {"member": "F", "note": "3d5/2 of surface Ru bonded to 6 Al and 4 Ru, and to F of the species; its sort is unchecked against measurements", "r²SCAN": -0.15, "RPBE": -0.15, "PBEsol": -0.12}, {"member": "S", "note": "3d5/2 of surface Ru bonded to 6 Al and 4 Ru, and to S of the species; its sort is unchecked against measurements", "r²SCAN": 0.32, "RPBE": 0.29, "PBEsol": 0.29}, {"member": "Cl", "note": "3d5/2 of surface Ru bonded to 6 Al and 4 Ru, and to Cl of the species; its sort is unchecked against measurements", "r²SCAN": -0.01, "RPBE": -0.02, "PBEsol": 0.0}, {"member": "Br", "note": "3d5/2 of surface Ru bonded to 6 Al and 4 Ru, and to Br of the species; its sort is unchecked against measurements", "r²SCAN": 0.07, "RPBE": 0.05, "PBEsol": 0.07}], "agreement": {"margin": 0.1, "all methods": {"on_each_member's_sign": {"agree": 4, "disagree": 0, "too_close_to_tell": 3}, "on_each_pair's_order": {"agree": 16, "disagree": 0, "too_close_to_tell": 5}}, "RPBE against r²SCAN": {"on_each_member's_sign": {"agree": 4, "disagree": 0, "too_close_to_tell": 3}, "on_each_pair's_order": {"agree": 16, "disagree": 0, "too_close_to_tell": 5}, "mean_difference": -0.0229, "mean_absolute_difference_as_percent_of_the_mean_size": 9.4, "mean_absolute_difference_in_changes_between_members_as_percent_of_their_mean_size": 6.0}, "PBEsol against r²SCAN": {"on_each_member's_sign": {"agree": 4, "disagree": 0, "too_close_to_tell": 3}, "on_each_pair's_order": {"agree": 17, "disagree": 0, "too_close_to_tell": 4}, "mean_difference": -0.0129, "mean_absolute_difference_as_percent_of_the_mean_size": 10.0, "mean_absolute_difference_in_changes_between_members_as_percent_of_their_mean_size": 10.0}}}]}